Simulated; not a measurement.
{"formula": "Gd2PCl2", "space_group": "P-3m1", "property": "Bader charges", "method": {"name": "r²SCAN+rVV10, with Bader's analysis of the density", "program": "our DFT code", "known_error": "In our tests on over 100 crystals, our DFT code's and VASP's mean charges of an element differed by 0.01 e in the median, and by about 0.3 e at most, in perchlorates, where our DFT code's match a calculation with all the electrons."}, "notes": ["A Bader charge is not an oxidation state: in a salt it's usually smaller, and in an alloy it also counts how the atoms share the space.", "Our own script averages the atoms' charges, and gives any maximum of the density on a bond between two like atoms of a non-metal or metalloid to those atoms.", "Electrons between the atoms, as in an electride, count as an atom's unless the density has a maximum there.", "The remaining notes are on the crystal's structure and ground state.", "Without a U, r²SCAN+rVV10 can turn an insulating oxide or halide with moments into a metal."], "caution": "The crystal's structure or ground state is in some doubt; see the notes after the results.", "values": {"mean_charges_e": {"Gd": 1.74, "P": -1.92, "Cl": -0.78}, "mean_basin_volumes_Å3": {"Gd": 17.5, "P": 28.6, "Cl": 31.3}}, "structure": {"cell": {"a": 3.978, "c": 9.257}, "sites": [["Gd", "2d", "1/3", "2/3", 0.169], ["P", "1a", 0, 0, 0], ["Cl", "2d", "1/3", "2/3", 0.6547]], "relaxed_in": "r²SCAN+rVV10", "starting_structure": "a calculated one from the Alexandria database"}, "ground_state": {"method": "r²SCAN+rVV10", "program": "our DFT code", "energy_above_hull_meV_per_atom": 0, "magnetic_order": "antiferromagnetic"}, "notes_on_the_results": {"notes": ["The remaining notes are on the crystal's structure and ground state.", "r²SCAN+rVV10 can choose the wrong magnetic order in a metal."]}, "run_times": {"this_property": ["Our DFT code, r²SCAN+rVV10 single point with Bader charges (10 atoms, 576 k-points, spin-polarised): 2.4 min on 16 vCPUs (Intel Xeon)."]}}